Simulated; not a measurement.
{"formula": "C7H17NO7S", "space_group": "P-1", "property": "band gap", "method": {"name": "HSE06, without phonons or spin–orbit coupling, but for the values that name the coupling", "program": "dft", "known_error": "In our tests on crystals of molecules or rare-gas atoms, HSE06's gap was 2 to 4.6 eV narrower than our G₀W₀'s and 3.8 narrower than one measured band gap, though 0.3 above one edge of absorption."}, "notes": ["Coordinates of k are in the reciprocal axes of the conventional cell."], "structure": {"cell": {"a": 6.634, "b": 8.659, "c": 9.322, "alpha": 94.77, "beta": 105.07, "gamma": 91.95}, "sites": [["C", "2i", 0.0635, 0.3123, 0.1122], ["C", "2i", 0.1374, 0.7429, 0.8499], ["C", "2i", 0.1721, 0.7321, 0.443], ["C", "2i", 0.1921, 0.9143, 0.8994], ["C", "2i", 0.2413, 0.7832, 0.6095], ["C", "2i", 0.3111, 0.8044, 0.3565], ["C", "2i", 0.3218, 0.6483, 0.9182], ["H", "2i", 0.0161, 0.773, 0.3968], ["H", "2i", 0.0447, 0.1048, 0.8689], ["H", "2i", 0.0573, 0.232, 0.3609], ["H", "2i", 0.0542, 0.6015, 0.6487], ["H", "2i", 0.1013, 0.4347, 0.1536], ["H", "2i", 0.1281, 0.3637, 0.9257], ["H", "2i", 0.191, 0.2439, 0.1693], ["H", "2i", 0.2203, 0.931, 0.021], ["H", "2i", 0.2434, 0.7702, 0.238], ["H", "2i", 0.2496, 0.9095, 0.6295], ["H", "2i", 0.2774, 0.5229, 0.4698], ["H", "2i", 0.3175, 0.9311, 0.3746], ["H", "2i", 0.3366, 0.9509, 0.8718], ["H", "2i", 0.3399, 0.4594, 0.7872], ["H", "2i", 0.3503, 0.665, 0.0393], ["H", "2i", 0.3934, 0.74, 0.6599], ["H", "2i", 0.4644, 0.691, 0.8924], ["O", "2i", 0.0223, 0.9965, 0.826], ["O", "2i", 0.0319, 0.2909, 0.9553], ["O", "2i", 0.1491, 0.5677, 0.4167], ["O", "2i", 0.2813, 0.4882, 0.8719], ["O", "2i", 0.3224, 0.1971, 0.4514], ["O", "2i", 0.3398, 0.1748, 0.715], ["O", "2i", 0.4333, 0.4214, 0.6349], ["N", "2i", 0.0848, 0.7191, 0.6816], ["S", "2i", 0.4261, 0.2494, 0.6082]], "relaxed_in": "r²SCAN+rVV10", "starting_structure": "a measured one from the Crystallography Open Database"}, "values": {"band_gap_eV": 7.22, "gap_type": "indirect, but nearly direct", "valence_top_at": "zone-boundary point k = (0.5, −0.5, 0)", "conduction_bottom_at": "Γ", "least_direct_gap_eV": 7.23, "least_direct_gap_at": "Γ", "band_gap_with_spin_orbit_eV": 7.22}, "ground_state": {"method": "r²SCAN+rVV10", "program": "dft", "energy_above_hull_meV_per_atom": 171, "band_gap_eV": 5.9, "magnetic_order": "none"}, "notes_on_the_results": {"notes": ["Spin–orbit coupling doesn't change the gap in r²SCAN on this structure, and so is taken not to change HSE06's."]}, "run_times": {"this_property": ["HSE06 single point with band energies (66 atoms, 12 k-points, bands at 7 k-points): 52 s on 16 vCPUs (Intel Xeon).", "r²SCAN single point, 2 runs (66 atoms): 11 s (24 k-points) and 28 s (84 k-points) on 16 vCPUs (Intel Xeon).", "r²SCAN single point with band energies, 2 runs (66 atoms, 24 k-points): 25 s (bands at 84 k-points) and 29 s (bands at 36 k-points) on 16 vCPUs.", "r²SCAN+SOC single point with band energies (66 atoms, 24 k-points, with a search for the band edges over many further k-points): 63 s on 16 vCPUs (Intel Xeon).", "Together these used 55 vCPU-minutes.", "Of these, the runs added for a study of the band edges with spin–orbit coupling (methods run: r²SCAN, r²SCAN+SOC) used 42 vCPU-minutes.", "A calculation may also rest on runs that weren't added for it."]}}